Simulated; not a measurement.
{"material": "Pnnm NiSb₂(010) on I4/m Nb₅Te₄(100)", "family": "joints between two conductors", "design": {"substrate": "Nb5Te4", "film": "NiSb2", "fit": 1}, "method": "One abrupt interface between two stoichiometric slabs in vacuum, at 0 K, with the film strained to the substrate. Indices are on the axes of each space group's standard setting. Each crystal was relaxed beforehand in r²SCAN+rVV10 in VASP. The learned potential PET-MAD ranked its faces and endings, and with D3 chose the arrangement, and but for magnetic metals and some other magnets set the film's thinning and inner displacements and each slab's far face, which DFT holds as they are. r²SCAN+rVV10 in our DFT code (PAW, 480 eV, dipole correction) relaxed up to 6 Å on each side of the interface, and the same atoms of each slab alone, for up to three pairs of endings. The values are those of the pair with the highest work of separation less the cost of its two cuts, which is the potential's less what the bare slabs gain in DFT.", "check_against_measurements": {"summary": "The works were compared with published values for 30 pairs. The 6 pairs of solid elements, whose values rest on estimated surface energies, were 0.27 J/m² off (root mean square), but the 24 of a metal on a carbide, nitride or boride, mostly measured as liquid drops and then raised by 28% (the median by which the solid metals' calculated surface energies exceed their liquids' measured surface tensions), were 1.3 J/m² too high on average, and their differences hardly beat predicting none (1.15 against 1.26 J/m²). The work functions of 41 faces, nearly all of elements, were 0.31 eV off, and 0.11 eV too low on average. Works between other compounds, and the distance, are unchecked. About a fifth of the library was added after this comparison: most of its magnets, ordered alloys and semimetals, every crystal of over 24 atoms, and those with Pr, Nd or a noble gas.", "properties": {"work of separation": {"bar": "missed, with an error in a change of 1.18 J/m², against a bar of 0.45 and 1.44 for predicting no change", "least_change_taken_as_resolved": "1.45 J/m²"}, "contact potential": {"bar": "missed, with an error in a change of 0.41 eV, against a bar of 0.30 and 0.82 for predicting no change", "least_change_taken_as_resolved": "0.45 eV"}}}, "warnings": ["Nothing tests how far the two crystals would react in time, or whether this interface could be grown. Other faces, endings or oxygen contents can give very different values."], "substrate": {"formula": "Nb5Te4", "space_group": "I4/m", "lattice_lengths_A": [10.336, 10.336, 3.685], "face": "(100)", "cells_in_the_ending": 1, "outer_planes_before_relaxing": "Te, Nb at 1.0 Å, Nb at 1.7 Å, Te at 2.3 Å", "on_the_relaxed_bare_face": "each element's outermost atom lies at a depth of 0.0 Å for Te and 1.5 Å for Nb", "bare_work_function_eV": 4.1}, "film": {"formula": "NiSb2", "space_group": "Pnnm", "lattice_lengths_A": [5.172, 6.294, 3.848], "face": "(010)", "cells_in_the_ending": 1, "outer_planes_before_relaxing": "Sb, Ni at 0.9 Å, Sb at 1.8 Å", "on_the_relaxed_bare_face": "each element's outermost atom lies at a depth of 0.0 Å for Sb and 1.2 Å for Ni", "note": "The lattice lengths are the unstrained crystal's, and the bare levels the strained film's.", "bare_work_function_eV": 4.92}, "fit": "2 cells of NiSb₂(010) on 1 of Nb₅Te₄(100), with [001] along [001], in 38.1 Å² and 51 atoms; the film is strained by −0.1% and −4.2% in the plane and +1.8% along its normal", "values": {"work_of_separation_J_per_m2": 0.96, "shortest_distance_across_A": 2.5, "contact_potential_eV": 0.82}, "standard_errors": {}, "definitions": {"work_of_separation_J_per_m2": "The energy to part the interface into two relaxed slabs, with the film still strained.", "shortest_distance_across_A": "The shortest distance between an atom of the substrate and one of the film.", "contact_potential_eV": "The film's work function less the substrate's, on the bare faces that join."}, "search": ["the learned potential PET-MAD, with D3's dispersion, relaxed 32 placings, and has a work of separation of 1.11 J/m² for this one", "Nb₅Te₄ ends, before relaxing and in one cell of its face, in Te, Nb at 1.0 Å, Nb at 1.7 Å, Te at 2.3 Å", "NiSb₂ ends, before relaxing and in one cell of its face, in Sb, Ni at 0.9 Å, Sb at 1.8 Å"], "other_endings": [], "bonding": "shortest distance across 2.50 Å (Ni–Te, the film's atom first); contacts within 1.17 times their covalent radii and 0.7 Å of both atoms' shortest: Ni–Te 2.6 per nm² at 2.50 Å, Sb–Nb 5.3 per nm² at 2.87–3.33 Å", "structure": {"cell_A": [[3.685, 0.0, 0.0], [0.0, 10.336, 0.0], [0.0, 0.0, 43.2]], "symbols": "Te Nb Nb Te Nb Te Nb Nb Te Te Nb Nb Te Nb Te Nb Nb Te Te Nb Nb Te Nb Te Nb Nb Te Sb Ni Sb Sb Ni Sb Sb Ni Sb Sb Ni Sb Sb Ni Sb Sb Ni Sb Sb Ni Sb Sb Ni Sb", "substrate_atoms": 27, "positions_from_the_learned_potential_A": [[0.0, 9.51, 6.84], [1.84, 0.83, 8.4], [1.84, 8.68, 8.95], [3.68, 2.81, 9.46], [3.68, 0.0, 10.38], [3.68, 7.38, 10.74], [1.84, 1.94, 11.47], [1.84, 9.05, 12.18], [1.84, 4.55, 12.44], [3.68, 0.63, 13.19], [3.68, 6.4, 13.46], [0.0, 3.22, 14.17], [1.84, 8.12, 14.78], [1.84, 5.17, 15.41], [1.84, 2.22, 16.04], [3.68, 7.11, 16.64], [0.0, 3.93, 17.35], [3.68, 9.79, 17.51], [1.84, 5.78, 18.34], [1.84, 1.3, 18.67], [1.84, 8.42, 19.21], [0.0, 3.02, 20.08], [0.0, 10.32, 20.42], [3.68, 7.33, 21.14], [1.84, 1.73, 21.79], [1.84, 9.17, 22.22], [3.68, 0.49, 23.52], [3.68, 0.18, 36.36], [1.84, 9.27, 35.17], [3.68, 7.65, 34.62], [1.84, 0.07, 33.02], [3.68, 6.71, 32.15], [1.84, 8.19, 31.24], [3.68, 0.46, 29.87], [1.84, 9.31, 28.98], [3.68, 7.82, 28.13], [1.84, 10.28, 26.61], [3.68, 6.74, 25.94], [1.84, 7.98, 24.81], [3.68, 5.34, 36.36], [1.84, 4.11, 35.17], [3.68, 2.49, 34.62], [1.84, 5.24, 33.02], [3.68, 1.54, 32.15], [1.84, 3.02, 31.24], [3.68, 5.58, 29.88], [1.84, 4.1, 28.93], [3.68, 2.63, 28.04], [1.84, 5.2, 26.57], [3.68, 1.53, 25.82], [1.84, 3.02, 24.72]], "relaxed_positions_A": [[0.0, 9.51, 6.84], [1.84, 0.83, 8.4], [1.84, 8.68, 8.95], [3.68, 2.81, 9.46], [3.68, 0.0, 10.38], [3.68, 7.38, 10.74], [1.84, 1.94, 11.47], [1.84, 9.05, 12.18], [1.84, 4.55, 12.44], [3.68, 0.63, 13.19], [3.68, 6.4, 13.46], [0.0, 3.22, 14.17], [1.84, 8.12, 14.78], [1.84, 5.17, 15.41], [1.84, 2.22, 16.04], [3.68, 7.11, 16.64], [0.0, 3.93, 17.35], [3.68, 9.76, 17.5], [1.84, 5.81, 18.36], [1.84, 1.3, 18.62], [1.84, 8.43, 19.21], [-0.0, 2.97, 20.05], [-0.0, 10.31, 20.4], [3.68, 7.42, 21.22], [1.84, 1.67, 21.84], [1.84, 9.3, 22.32], [3.68, 0.62, 23.64], [3.68, 0.17, 36.49], [1.84, 9.27, 35.3], [3.68, 7.65, 34.74], [1.84, 0.06, 33.15], [3.68, 6.7, 32.28], [1.84, 8.18, 31.37], [3.68, 0.46, 30.0], [1.84, 9.32, 29.12], [3.68, 7.85, 28.24], [1.84, 10.28, 26.75], [3.68, 6.76, 26.05], [1.84, 7.96, 24.86], [3.68, 5.34, 36.49], [1.84, 4.1, 35.3], [3.68, 2.48, 34.74], [1.84, 5.23, 33.15], [3.68, 1.53, 32.28], [1.84, 3.01, 31.37], [3.68, 5.61, 30.0], [1.84, 4.12, 29.08], [3.68, 2.65, 28.2], [1.84, 5.24, 26.77], [3.68, 1.56, 25.96], [1.84, 3.07, 24.86]], "largest_force_eV_per_A": 0.028}, "run_times": ["structure search with the learned potential PET-MAD and D3 (51 atoms): 93 s on 16 vCPUs (AMD EPYC).", "r²SCAN+rVV10 relaxation of a slab in our DFT code, 3 runs (24 to 51 atoms): 33 to 79 s each on 16 vCPUs (AMD EPYC).", "r²SCAN+rVV10 single point of a slab in our DFT code, 3 runs (24 to 51 atoms): 38 to 91 s each on 16 vCPUs (AMD EPYC, Intel Xeon)."]}